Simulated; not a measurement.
{"formula": "NaOsCl5", "space_group": "C2/c", "property": "relaxed structure and formation energy", "method": {"name": "r²SCAN+rVV10", "program": "dft"}, "notes": ["The values with spin–orbit coupling rest on a further run, with no atom moved and the spins started along c. All the others leave it out.", "The hull is built from a list of measured and predicted phases of these elements, in the same method. Most of those were relaxed by a learned potential and then loosely by DFT, which in a few left the potential's cell as it was.", "In our tests the cohesive energies of 22 transition metals missed by 0.4 eV per atom on average, and a compound carries its elements' errors in proportion.", "A label such as Cl1 counts that element's sites, in the structure's order.", "The formation energy is relative to bcc Na, hcp Os and Cl₂ molecules.", "Our list of phases has no other structure of this formula, so none was compared.", "Its gap is called direct or indirect in the zone of the magnetic cell, which is twice as large as the crystal's primitive cell and folds its bands.", "Without a U, the gap in r²SCAN+rVV10 of a compound with moments on an open d shell can be several times too narrow.", "The magnetic orders were compared without spin–orbit coupling, which is strong on Os, and can change which is lowest.", "r²SCAN+rVV10 can choose the wrong magnetic order, or give one to a crystal that really has none."], "caution": "Some of these results are doubtful; see the notes after them.", "values": {"formation_energy_eV_per_atom": -1.025, "energy_above_hull_meV_per_atom": 80, "cohesive_energy_eV_per_atom": 3.35, "band_gap_eV": 0.74, "gap_is_direct": false, "least_direct_gap_eV": 0.75, "density_g_per_cm3": 3.83, "volume_Å3_per_atom": 24.21, "magnetic_order": "antiferromagnetic", "kind_of_order_is_decided_in_this_method": true, "net_moment_μB_per_formula_unit": 0.0, "formation_energy_with_spin_orbit_eV_per_atom": -1.034, "band_gap_with_spin_orbit_eV": 0.74, "dimensions_of_bonding": 3, "is_polar": false, "nearest_neighbours_Å": {"Os–Cl": 2.28, "Na–Cl": 2.68}, "neighbours": {"Na": "7 Cl at 2.68 to 3.18 Å", "Os": "6 Cl (2 at 2.28 and 4 at 2.36 Å) [OsCl₆ octahedron, angles 82 to 98°]", "Cl1": "2 Os at 2.36 Å (137° apart) and 1 Na at 2.79 Å", "Cl2": "1 Os at 2.36 Å and 2 Na at 2.68 and 3.18 Å", "Cl3": "1 Os at 2.28 Å and 1 Na at 2.93 Å"}, "lowest_mixture_of_other_formulas": [{"formula": "Na2OsCl6", "space_group": "P2_1/c", "share_of_atoms": 0.643, "formation_energy_eV_per_atom": -1.344, "structure_is_from": "Alexandria"}, {"formula": "OsCl4", "space_group": "Cmmm", "share_of_atoms": 0.357, "formation_energy_eV_per_atom": -0.676, "structure_is_from": "the Materials Project"}], "energy_above_that_mixture_meV_per_atom": 80}, "structure": {"cell": {"a": 10.716, "b": 7.704, "c": 8.777, "beta": 110.66}, "sites": [["Na", "4e", 0, 0.5262, 0.25], ["Os", "4a", 0, 0, 0], ["Cl", "4e", 0, 0.8889, 0.25], ["Cl", "8f", 0.0814, 0.2798, 0.4797], ["Cl", "8f", 0.2127, 0.0985, 0.126]], "relaxed_in": "r²SCAN+rVV10", "before_relaxation": {"source": "a calculated one from the Alexandria database", "space_group": "C2/c", "cell": {"a": 13.329, "b": 7.025, "c": 8.946, "beta": 108.21}, "sites": [["Na", "4e", 0, 0.481, 0.25], ["Os", "4a", 0, 0, 0], ["Cl", "4e", 0, 0.8812, 0.25], ["Cl", "8f", 0.1039, 0.2771, 0.5045], ["Cl", "8f", 0.151, 0.1714, 0.1135]]}}, "notes_on_the_results": {"notes": ["DFT reaches this structure both by itself and after a learned potential has taken the relaxation's first steps. No distortion of lower symmetry was looked for, except any that an order of spins or orbitals brings, so the crystal may be unstable against one.", "The crystal's relaxation moved far from the starting structure.", "Through its 7 Cl, Na shares edges with 2 Na and 2 Os, and corners with 4 Os. Through its 6 Cl, Os shares edges with 2 Na, and corners with 4 Na and 2 Os (Os–Cl–Os 137°).", "The crystal's strongest bonds, judged by their lengths, formed layers before its relaxation, and now form a three-dimensional network. A bond that joins them, Na–Cl, has shortened from 4.62 to 2.93 Å.", "By the formula's charges, its Os has four 5d electrons, and in an octahedron spin–orbit coupling usually leaves such an ion with no moment (J = 0). So the real crystal may well have no moments on Os, and no order of them. In our tests K₂OsBr₆ and Ba₂YIrO₆ kept their moments even with the coupling, though both are really non-magnetic (Warzanowski et al., doi:10.1103/PhysRevB.108.125120, 2023; and Hammerath et al., arXiv:1707.06027, 2017)."], "on_the_method": {"known_error": "On compounds with a large volume per atom in our tests, it missed measured formation enthalpies by 0.06 eV per atom and volumes by 1.7% on average. Its competing phases and elements may have used any of our builds. Put on one zero, their energies agreed within 0.13 meV per atom in nine of ten, but about one magnetic run in fifty ended in another state."}}, "run_times": {"relaxation_and_ground_state": ["The learned potential PET-MAD, first guess at the structure, which DFT may not use (14 atoms): 11 s on 4 vCPUs (AMD EPYC).", "r²SCAN+rVV10 single point, 3 runs (14 atoms): from 6 s (60 k-points, light settings) to 10 s (30 k-points, spin-polarised) on 4 vCPUs (AMD EPYC), summing to 25 s.", "r²SCAN+rVV10 single point, 18 runs (spin-polarised): from 5 s (14 atoms, 72 k-points, light settings) to 33 s (28 atoms, 48 k-points, light settings) on 16 vCPUs, summing to 4.8 min.", "r²SCAN+rVV10 relaxation, 5 runs (spin-polarised): from 8 s (14 atoms, 30 k-points, 2 steps) to 41 s (14 atoms, 72 k-points, 12 steps) on 16 vCPUs, summing to 98 s.", "r²SCAN+rVV10 single point with band energies, 3 runs (28 atoms, spin-polarised): from 13 s (24 k-points, bands at 15 k-points) to 70 s (72 k-points, bands at 94 k-points) on 16 vCPUs (Intel Xeon), summing to 2.3 min.", "r²SCAN+rVV10+SOC single point with band energies (28 atoms, 24 k-points, bands at 15 k-points): 43 s on 16 vCPUs (Intel Xeon).", "Together these used 2.6 vCPU-hours."]}}